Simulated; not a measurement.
{"formula": "SrFe2Rh3", "space_group": "P6/mmm", "property": "magnetocrystalline anisotropy and orbital moments", "method": {"name": "r²SCAN with spin–orbit coupling, in the projected form, by second variation, summed by tetrahedra", "program": "dft", "known_error": "On 20 ferromagnetic metals in our tests, given their measured structures and orders, it had the measured easy direction for 16 and the anisotropy constant within a factor of two for 10, but another order can reverse its sign. r²SCAN has no unique form for spins that can tilt. On 60 random magnets with small cells, in the DFT code but with smearing, older PAW data and coarser k-meshes, the spin–orbit part in its multicollinear form, which we trust less, differed from the projected form's by a median of 21%, and had the other sign for 6. In the projected form, second variation came within 10% of self-consistent runs for 56 of the 58 of those that had both."}, "notes": ["The anisotropy is for 0 K, and includes the dipolar energy. We haven't tested the orbital moments against measurements.", "The remaining notes are on the crystal's structure and ground state.", "r²SCAN puts the magnetic metals Cr, Fe and Co too low in energy beside many of their compounds, so one that has been made can seem unstable, most of all where that element is among its competing phases.", "r²SCAN can give a metal moments that are too large, or that the real one lacks, and can choose the wrong order."], "values": {"anisotropy_constant_MJ_per_m3": -0.3, "anisotropy_energy_meV_per_magnetic_atom": -0.097, "easy_plane_at_right_angles_to": "c", "direction_is_clear_of_the_k_point_error": true, "field_that_turns_it_out_of_the_plane_T": 0.84, "spin_magnetisation_T": 0.9, "orbital_moments_μB": {"spins along c": {"Sr": -0.003, "Fe": 0.052, "Rh": 0.044}, "spins along a": {"Sr": -0.001, "Fe": 0.057, "Rh": 0.038}}}, "structure": {"cell": {"a": 5.567, "c": 3.855}, "sites": [["Sr", "1a", 0, 0, 0], ["Fe", "2c", "1/3", "2/3", 0], ["Rh", "3g", 0.5, 0, 0.5]], "relaxed_in": "r²SCAN", "starting_structure": "a calculated one from the Alexandria database"}, "ground_state": {"method": "r²SCAN", "program": "dft", "energy_above_hull_meV_per_atom": 92, "magnetic_order": "ferromagnetic"}, "notes_on_the_results": {"notes": ["Spin–orbit coupling is added to the collinear state by second variation. In r²SCAN the spin moments within atomic spheres are Sr −0.08, Fe 3.28, Rh 0.60 μB. The magnetic atoms are taken to be those of Fe.", "The spins lie in the plane at right angles to c. Along c they cost 0.097 meV per magnetic atom more, so K = −0.301 MJ/m³, to within about 0.037 from the k-points and how they are summed.", "In meV per magnetic atom, the energy along a less that along c is made of −0.151 from spin–orbit coupling in second variation with smearing, +0.024 from removing the smearing and +0.031 from the dipolar fields between the atoms (without a sample's shape). Half the change in each element's spin–orbit energy is Sr −0.026, Fe −0.246, Rh +0.151. That splits what two elements cause together equally between them, and would add up to the first part if second order were exact.", "Orbital moments are means over a site's atoms, projected on orthogonalised (Löwdin) atomic orbitals, in second variation, and positive where parallel to the atom's spin.", "As a magnet it has no easy axis, and so no magnetic hardness.", "The dipolar part is summed over the spin density of the run without spin–orbit coupling. It leaves out each atom's field on itself, taking an atom to be all the points that lie nearest to it. With touching spheres as the atoms, it would be +0.032 meV per magnetic atom, in place of +0.031.", "In its projected form, r²SCAN sees the spin density only along the direction that is being tested, so a tilt of the spins away from that direction has no exchange field.", "The finest k-mesh has 13,230 points. The directions' energies are summed on it by tetrahedra, which have no smearing but converge more slowly with the k-mesh. The density, the spin and orbital moments and the elements' shares have a Gaussian smearing of 0.1 eV. The PAW data and the cutoff, of 561 eV, are the defaults of the DFT code."]}, "run_times": {"this_property": ["r²SCAN single point (6 atoms, 490 k-points, spin-polarised): 18 s on 4 vCPUs (Intel Xeon).", "NumPy and SciPy, dipolar sum over the spin density: 4 s on 4 vCPUs (Intel Xeon).", "r²SCAN single point with force-theorem magnetic anisotropy, continued from the converged state, 2 runs (6 atoms, 490 k-points, spin-polarised): 2.5 min (3,920-point k-mesh for the non-self-consistent bands) and 4.5 min (13,230-point k-mesh for the non-self-consistent bands) on 4 vCPUs (Intel Xeon).", "Together these used 30 vCPU-minutes."]}}